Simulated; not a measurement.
{"formula": "TlPb2BrF4", "space_group": "P4/mmm", "property": "spin–orbit splittings at the band edges", "method": {"name": "r²SCAN with spin–orbit coupling", "program": "dft", "known_error": "In our tests on 11 semiconductors with no atom heavier than tellurium, r²SCAN's split-off energies were typically 5% under the measured ones (in Carrier and Wei, arXiv:cond-mat/0403409), while its gaps are usually too narrow, and its spin splittings have had only one test against measurement (Sakano et al., arXiv:1205.3005)."}, "notes": ["The bands, and so the gap, were made self-consistent with spin–orbit coupling, with no atom moved.", "The crystal has an inversion, which with time reversal keeps every level twofold, so no band's spins are split.", "The remaining notes are on the crystal's structure and ground state.", "Without spin–orbit coupling, the gap in r²SCAN of a halide of Tl or Pb is typically about 10% too narrow.", "With spin–orbit coupling a gap in r²SCAN is usually too narrow, so it needn't be nearer the real one than the gap without."], "caution": "Some of these results are doubtful; see the notes after them.", "structure": {"cell": {"a": 4.095, "c": 10.276}, "sites": [["Tl", "1a", 0, 0, 0], ["Pb", "2h", 0.5, 0.5, 0.3048], ["Br", "1b", 0, 0, 0.5], ["F", "4i", 0, 0.5, 0.1906]], "relaxed_in": "r²SCAN", "starting_structure": "a calculated one from the Alexandria database"}, "values": {"r²SCAN_gap_without_the_coupling_eV": 3.28, "r²SCAN_gap_with_the_coupling_eV": 2.96, "valence_top_at": "R", "conduction_bottom_at": "Z", "valence_spin_splitting_meV": 0, "valence_spin_splitting_coefficient_α_eV_Å": 0, "conduction_spin_splitting_meV": 0, "conduction_spin_splitting_coefficient_α_eV_Å": 0}, "ground_state": {"method": "r²SCAN", "program": "dft", "energy_above_hull_meV_per_atom": 48, "magnetic_order": "none"}, "notes_on_the_results": {"notes": ["Without the coupling, the valence edge at R has three levels within 492 meV. With it, the second pair of levels there lies 344 meV lower than the first, and the third 596 meV lower. The closest fit to one threefold level has a split-off energy of 261 meV. That doesn't count as a value, since levels so far apart may be unrelated, and fit by chance.", "Without the coupling, the conduction edge isn't a threefold level that lies clear of the other bands, so it gets no split-off energy."]}, "run_times": {"this_property": ["r²SCAN+SOC single point with band energies (8 atoms, 64 k-points, with a search for the band edges over many further k-points): 8 s on 16 vCPUs (Intel Xeon)."]}}